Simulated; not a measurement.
{"material": "Os(0001) on C-ended WC(0001) (tungsten carbide structure)", "family": "metal films on conducting carbides and nitrides", "design": {"metal": "Os(0001)", "substrate": "WC(0001):C"}, "interface": "Os(0001) on C-ended WC(0001) (tungsten carbide structure)", "metal_structure": "hcp", "model": "A clean film on a clean face, at 0 K. It is strained to a common cell with at least six of its atoms to a layer, and never to a smaller one or a multiple of that, even where the two lattices match, so it usually meets the face at many different sites. The work of adhesion is the work to part them, or twice the metal's surface energy if that is less. The contact angle follows from it by the Young–Dupré equation.", "method": "r²SCAN+rVV10 with PAW at 450 eV, in the DFT code. The learned potential PET-MAD searched for the face's reconstruction and the film's placing, and DFT relaxed the lowest that it found, with the ceramic's lower half held and the film's outer layers rigid. There is no dipole correction. Each material's crystal and surface energy, and an insulator's band edges, were calculated once beforehand, and aren't among this design's timed runs.", "check_against_measurements": {"summary": "The work of adhesion was compared with published wetting, mostly read at second hand (Samsonov 1980, Xiao 1996, Nicholas 1998, Frage 2002, and others). Nearly all is of liquid drops, whose works were divided by 0.78, the median ratio of the liquids' measured tensions to the calculated surface energies. Only six pairs on these crystals were scored, too few for a verdict. Changes between Ag, Cu, Co and Ni on TiN were 0.89 J/m² off, against 1.68 for predicting none. The one change of substrate was 2.7 J/m² off, against a single doubtful angle for Co on ZrN, so the least change is supported only for a change of metal. On TiN and TiC, Ag, Cu, Co and Sn came out 0.5 to 1.2 J/m² too high. Pairs that reacted in the laboratory or were disputed were left out, though some are allowed here, such as Co on TiC. The angle was not scored, and the height is unchecked. Those six are all on the rock salt structure. Two that were found later, Cu on Mo₂C and Ag on Ti₂SnC, were missed by 0.1 and 0.2 J/m². The second was calculated to wet fully, so its value is just twice silver's surface energy. The other structures are unchecked, as are films of Sb, Bi and compounds.", "properties": {"work of adhesion": {"bar": "missed, with an error in a change of 1.30 J/m² where at most 0.45 was allowed, on 4 independent changes where 8 were needed", "least_change_taken_as_resolved": "1.5 J/m²"}}}, "work_of_adhesion_J_per_m2": 6.42, "work_to_part_J_per_m2": 6.42, "work_to_part_before_sides_relax_J_per_m2": 8.2, "work_to_part_by_PET_MAD_J_per_m2": 6.35, "given_back_as_sides_relax_J_per_m2": {"film": 0.42, "ceramic": 1.37}, "contact_angle_degrees": 40, "metal_surface_energy_J_per_m2": 3.64, "ceramic_surface_energy_mean_of_both_faces_J_per_m2": 5.39, "first_layer_above_highest_ceramic_atom_angstrom": 1.46, "first_layer_to_nearest_ceramic_atom": {"Os–W": {"least_angstrom": 2.79, "mean_angstrom": 3.08, "film_atoms": 13, "film_atoms_near_the_least": 10, "near_means_within_angstrom": 0.35}, "Os–C": {"least_angstrom": 1.94, "mean_angstrom": 2.01, "film_atoms": 13, "film_atoms_near_the_least": 13, "near_means_within_angstrom": 0.35}}, "in_the_top_angstrom_of_a_cell_of_the_bare_face": "1 C", "area_angstrom2": 87.8, "film_principal_strains": [0.0228, 0.0228], "angle_as_laid_between_film_shortest_in_plane_bond_and_face_shortest_repeat_degrees": 16.1, "k_mesh": [3, 3, 1], "structure_relaxed_by_PET_MAD": {"cell_angstrom": [[-8.72, -5.035, 0.0], [0.0, -10.069, 0.0], [0.0, 0.0, 26.057]], "elements": ["W", "W", "W", "W", "W", "W", "W", "W", "W", "W", "W", "W", "C", "C", "C", "C", "C", "C", "C", "C", "C", "C", "C", "C", "W", "W", "W", "W", "W", "W", "W", "W", "W", "W", "W", "W", "C", "C", "C", "C", "C", "C", "C", "C", "C", "C", "C", "C", "W", "W", "W", "W", "W", "W", "W", "W", "W", "W", "W", "W", "C", "C", "C", "C", "C", "C", "C", "C", "C", "C", "C", "C", "Os", "Os", "Os", "Os", "Os", "Os", "Os", "Os", "Os", "Os", "Os", "Os", "Os", "Os", "Os", "Os", "Os", "Os", "Os", "Os", "Os", "Os", "Os", "Os", "Os", "Os", "Os", "Os", "Os", "Os", "Os", "Os", "Os", "Os", "Os", "Os", "Os", "Os", "Os", "Os", "Os", "Os", "Os", "Os", "Os", "Os", "Os", "Os", "Os", "Os", "Os", "Os"], "positions_angstrom": [[-7.267, -12.587, 5.5], [-5.814, -10.07, 5.5], [-7.267, -7.552, 5.5], [-2.907, -10.07, 5.5], [-4.36, -7.552, 5.5], [-5.814, -5.035, 5.5], [-1.454, -7.552, 5.5], [-2.907, -5.035, 5.5], [-4.36, -2.518, 5.5], [-0.0, -5.035, 5.5], [-1.454, -2.518, 5.5], [-0.0, -0.0, 5.5], [-7.267, -10.908, 6.859], [-5.814, -8.391, 6.859], [-7.267, -5.874, 6.859], [-2.907, -8.391, 6.859], [-4.36, -5.874, 6.859], [-5.814, -3.357, 6.859], [-1.454, -5.874, 6.859], [-2.907, -3.357, 6.859], [-4.36, -10.908, 6.859], [-0.0, -3.357, 6.859], [-1.454, -0.839, 6.859], [-0.0, -8.391, 6.859], [-7.267, -12.586, 8.296], [-5.813, -10.069, 8.296], [-7.267, -7.552, 8.296], [-2.907, -10.069, 8.296], [-4.36, -7.552, 8.296], [-5.813, -5.034, 8.296], [-1.453, -7.552, 8.296], [-2.907, -5.034, 8.296], [-4.36, -2.517, 8.296], [0.0, -5.034, 8.296], [-1.453, -2.517, 8.296], [0.0, 0.0, 8.296], [-7.263, -10.889, 9.728], [-5.798, -8.402, 9.729], [-7.254, -5.879, 9.685], [-2.928, -8.395, 9.706], [-4.358, -5.863, 9.715], [-5.806, -3.334, 9.705], [-1.462, -5.878, 9.715], [-2.896, -3.362, 9.715], [-4.376, -10.914, 9.728], [0.016, -3.372, 9.706], [-1.464, -0.846, 9.684], [-0.001, -8.376, 9.686], [-7.274, -12.553, 11.156], [-5.812, -10.069, 11.227], [-7.233, -7.559, 11.157], [-2.928, -10.092, 11.156], [-4.384, -7.515, 11.169], [-5.814, -4.976, 11.157], [-1.501, -7.581, 11.158], [-2.906, -5.034, 11.157], [-4.314, -12.582, 11.168], [-0.017, -5.073, 11.169], [-1.402, -2.544, 11.156], [0.001, -10.068, 11.105], [-7.374, -10.794, 12.627], [-5.656, -8.354, 12.629], [-7.259, -5.844, 12.351], [-2.978, -8.452, 12.44], [-4.389, -5.729, 12.55], [-5.828, -13.328, 12.44], [-1.558, -5.968, 12.546], [-2.766, -3.399, 12.551], [-4.401, -11.058, 12.624], [0.094, -3.385, 12.439], [-1.431, -10.925, 12.351], [-0.022, -8.4, 12.351], [-1.005, -3.08, 14.092], [-2.905, -5.033, 13.953], [-2.17, -7.658, 14.096], [-1.542, -10.493, 14.233], [-4.899, -6.982, 14.131], [-4.109, -9.58, 13.95], [-3.601, -12.398, 14.129], [-7.085, -8.831, 13.956], [-6.244, -11.787, 13.953], [-5.548, -14.428, 14.094], [-8.944, -10.813, 14.129], [-8.318, -13.548, 14.235], [-7.578, -6.155, 14.233], [-2.044, -12.008, 16.28], [-4.025, -3.886, 16.247], [-3.342, -6.572, 16.246], [-2.709, -9.259, 16.256], [-6.018, -5.83, 16.28], [-5.38, -8.562, 16.24], [-4.728, -11.198, 16.241], [-8.068, -7.78, 16.258], [-7.336, -10.441, 16.241], [-6.668, -13.16, 16.256], [-1.357, -4.637, 16.247], [-0.661, -7.325, 16.282], [-8.721, -15.102, 16.299], [-0.896, -3.096, 18.401], [-2.908, -5.032, 18.401], [-2.237, -7.743, 18.401], [-1.566, -10.454, 18.401], [-4.92, -6.969, 18.401], [-4.25, -9.68, 18.401], [-3.579, -12.391, 18.401], [-6.933, -8.905, 18.401], [-6.262, -11.616, 18.401], [-5.591, -14.327, 18.401], [-8.945, -10.842, 18.401], [-8.274, -13.552, 18.401], [-7.604, -6.194, 18.401], [-2.014, -12.003, 20.557], [-4.026, -3.871, 20.557], [-3.355, -6.582, 20.557], [-2.684, -9.292, 20.557], [-6.038, -5.807, 20.557], [-5.368, -8.518, 20.557], [-4.697, -11.229, 20.557], [-8.051, -7.743, 20.557], [-7.38, -10.454, 20.557], [-6.709, -13.165, 20.557], [-1.343, -4.645, 20.557], [-0.672, -7.356, 20.557], [-8.721, -15.102, 20.557]]}, "structure_relaxed_by_DFT": {"cell_angstrom": [[-8.72, -5.035, 0.0], [0.0, -10.069, 0.0], [0.0, 0.0, 26.057]], "elements": ["W", "W", "W", "W", "W", "W", "W", "W", "W", "W", "W", "W", "C", "C", "C", "C", "C", "C", "C", "C", "C", "C", "C", "C", "W", "W", "W", "W", "W", "W", "W", "W", "W", "W", "W", "W", "C", "C", "C", "C", "C", "C", "C", "C", "C", "C", "C", "C", "W", "W", "W", "W", "W", "W", "W", "W", "W", "W", "W", "W", "C", "C", "C", "C", "C", "C", "C", "C", "C", "C", "C", "C", "Os", "Os", "Os", "Os", "Os", "Os", "Os", "Os", "Os", "Os", "Os", "Os", "Os", "Os", "Os", "Os", "Os", "Os", "Os", "Os", "Os", "Os", "Os", "Os", "Os", "Os", "Os", "Os", "Os", "Os", "Os", "Os", "Os", "Os", "Os", "Os", "Os", "Os", "Os", "Os", "Os", "Os", "Os", "Os", "Os", "Os", "Os", "Os", "Os", "Os", "Os", "Os"], "positions_angstrom": [[-7.267, -12.587, 5.5], [-5.814, -10.07, 5.5], [-7.267, -7.552, 5.5], [-2.907, -10.07, 5.5], [-4.36, -7.552, 5.5], [-5.814, -5.035, 5.5], [-1.454, -7.552, 5.5], [-2.907, -5.035, 5.5], [-4.36, -2.518, 5.5], [-0.0, -5.035, 5.5], [-1.454, -2.518, 5.5], [-0.0, -0.0, 5.5], [-7.267, -10.908, 6.859], [-5.814, -8.391, 6.859], [-7.267, -5.874, 6.859], [-2.907, -8.391, 6.859], [-4.36, -5.874, 6.859], [-5.814, -3.357, 6.859], [-1.454, -5.874, 6.859], [-2.907, -3.357, 6.859], [-4.36, -10.908, 6.859], [-0.0, -3.357, 6.859], [-1.454, -0.839, 6.859], [-0.0, -8.391, 6.859], [-7.267, -12.586, 8.296], [-5.813, -10.069, 8.296], [-7.267, -7.552, 8.296], [-2.907, -10.069, 8.296], [-4.36, -7.552, 8.296], [-5.813, -5.034, 8.296], [-1.453, -7.552, 8.296], [-2.907, -5.034, 8.296], [-4.36, -2.517, 8.296], [0.0, -5.034, 8.296], [-1.453, -2.517, 8.296], [0.0, 0.0, 8.296], [-7.261, -10.888, 9.702], [-5.799, -8.406, 9.703], [-7.265, -5.876, 9.682], [-2.927, -8.393, 9.686], [-4.36, -5.86, 9.698], [-5.804, -3.337, 9.686], [-1.464, -5.88, 9.698], [-2.895, -3.362, 9.698], [-4.38, -10.913, 9.702], [0.012, -3.373, 9.686], [-1.456, -0.839, 9.682], [0.002, -8.388, 9.682], [-7.267, -12.546, 11.126], [-5.813, -10.069, 11.207], [-7.232, -7.57, 11.126], [-2.94, -10.089, 11.126], [-4.377, -7.515, 11.143], [-5.816, -4.976, 11.133], [-1.502, -7.583, 11.133], [-2.907, -5.034, 11.137], [-4.319, -12.589, 11.143], [-0.023, -5.068, 11.144], [-1.402, -2.544, 11.132], [0.0, -10.069, 11.162], [-7.365, -10.828, 12.577], [-5.695, -8.346, 12.578], [-7.228, -5.881, 12.299], [-2.977, -8.453, 12.386], [-4.388, -5.737, 12.527], [-5.831, -13.332, 12.386], [-1.558, -5.965, 12.527], [-2.774, -3.401, 12.528], [-4.379, -11.032, 12.576], [0.09, -3.386, 12.386], [-1.479, -10.938, 12.299], [-0.011, -8.354, 12.298], [-0.997, -3.061, 14.039], [-2.908, -5.034, 13.926], [-2.156, -7.675, 14.041], [-1.546, -10.48, 14.179], [-4.897, -6.987, 14.078], [-4.078, -9.588, 13.906], [-3.606, -12.403, 14.077], [-7.098, -8.805, 13.908], [-6.267, -11.813, 13.908], [-5.572, -14.433, 14.041], [-8.942, -10.814, 14.078], [-8.306, -13.559, 14.18], [-7.593, -6.165, 14.179], [-2.052, -11.997, 16.22], [-4.022, -3.892, 16.201], [-3.341, -6.569, 16.201], [-2.715, -9.268, 16.212], [-6.027, -5.845, 16.22], [-5.376, -8.571, 16.189], [-4.738, -11.197, 16.189], [-8.058, -7.784, 16.213], [-7.331, -10.437, 16.189], [-6.672, -13.154, 16.213], [-1.362, -4.64, 16.201], [-0.646, -7.328, 16.22], [-8.722, -15.103, 16.248], [-0.896, -3.098, 18.314], [-2.908, -5.034, 18.314], [-2.238, -7.745, 18.314], [-1.567, -10.456, 18.314], [-4.921, -6.97, 18.314], [-4.25, -9.681, 18.314], [-3.579, -12.392, 18.314], [-6.933, -8.907, 18.314], [-6.262, -11.618, 18.314], [-5.592, -14.328, 18.314], [-8.945, -10.843, 18.314], [-8.275, -13.554, 18.314], [-7.604, -6.196, 18.314], [-2.014, -12.005, 20.47], [-4.026, -3.872, 20.47], [-3.356, -6.583, 20.47], [-2.685, -9.294, 20.47], [-6.039, -5.808, 20.47], [-5.368, -8.519, 20.47], [-4.697, -11.23, 20.47], [-8.051, -7.745, 20.47], [-7.38, -10.456, 20.47], [-6.71, -13.167, 20.47], [-1.343, -4.647, 20.47], [-0.673, -7.358, 20.47], [-8.722, -15.103, 20.47]]}, "notes_on_the_results": {"warnings": ["The ceramic's top, from which the height is taken, is at its highest C, and 0.30 Å above the bare face's. Of the atoms in its outer 1 Å, 9 of 12 C have risen by 0.11 to 0.30 Å. The rest have kept their heights within 0.1 Å."]}, "run_times": ["search of a film's placings with PET-MAD (124 atoms): 79 s on 16 vCPUs (AMD EPYC).", "r²SCAN+rVV10 relaxation of a slab, 5 runs (52 to 124 atoms): 79 to 866 s each on 16 vCPUs (AMD EPYC, Intel Xeon)."]}